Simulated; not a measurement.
{"formula": "TiVO4", "space_group": "Pmn2_1", "property": "band gap", "method": {"name": "HSE06, without phonons or spin–orbit coupling", "program": "dft", "known_error": "In our tests on seven magnetic oxides of Ti or V, HSE06's gap was 0.9 to 2.2 eV wider than the measured one."}, "notes": ["The least direct gap is taken within one spin.", "HSE06's band edges were sought on its k-mesh, at points where the ground state's bands lie at or near their edges, and where its own levels pointed to a narrower gap. So a place that symmetry doesn't fix is usually taken from those bands, and is only rough.", "HSE06 can hold up moments and open a false gap in a compound that is really a metal, as many with one d electron or a mixed valence are.", "Coordinates of k are in the reciprocal axes of the conventional cell.", "The remaining notes are on the crystal's structure and ground state.", "r²SCAN+U can choose the wrong magnetic order, or give one to a crystal that really has none.", "A U can give moments to a compound with one d electron that really has none, as it does the metal SrVO₃, and VO₂, whose ions really pair."], "caution": "The crystal's structure or ground state is in some doubt; see the notes after the results.", "values": {"band_gap_eV": 2.48, "gap_type": "indirect", "valence_top_at": "zone-boundary point k = (0.5, 0.5, 0.5)", "conduction_bottom_at": "near k = (0.19, 0, 0)", "least_direct_gap_eV": 2.82, "least_direct_gap_at": "near k = (0.19, 0, 0)", "sizes_of_the_largest_moments_within_atomic_spheres_μB": {"V": 0.75}}, "structure": {"cell": {"a": 3.829, "b": 3.695, "c": 9.579}, "sites": [["Ti", "2a", 0, 0.2391, 0], ["V", "2a", 0, 0.7019, 0.263], ["O", "2a", 0, 0.2452, 0.2231], ["O", "2a", 0, 0.2488, 0.8012], ["O", "2a", 0, 0.7435, 0.0525], ["O", "2a", 0, 0.7502, 0.4612]], "relaxed_in": "r²SCAN+U (U = 1.4 eV on Ti and 1 eV on V)", "starting_structure": "a calculated one from the Alexandria database"}, "ground_state": {"method": "r²SCAN+U", "program": "dft", "energy_above_hull_meV_per_atom": 25, "band_gap_eV": 0.95, "magnetic_order": "ferromagnetic", "kind_of_order_is_decided_in_this_method": false}, "notes_on_the_results": {"notes": ["Both edges belong to the majority spin.", "The remaining notes are on the crystal's structure and ground state.", "Another structure of this formula, one from Alexandria in space group C2/m, lies 23 meV per atom below the crystal.", "The magnetic order is undecided, since the lowest states are too close to rank with confidence.", "The gap depends on the order: in r²SCAN+U and on the same k-points, another state, with opposed spins and no net moment, has a gap that is 0.06 eV wider."]}, "run_times": {"this_property": ["HSE06 single point with band energies (12 atoms, 64 k-points, bands at 4 k-points, spin-polarised): 48 s on 16 vCPUs (AMD EPYC)."]}}